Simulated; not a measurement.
{"formula": "Cu2Al", "space_group": "P-3m1", "property": "relaxed structure and formation energy", "method": {"name": "r²SCAN", "program": "dft", "known_error": "On alloys and other crystals with few anions or none in our tests, it missed measured formation enthalpies by 0.05 eV per atom and volumes by 1.5% on average. Its competing phases and elements may have used any of our builds. Put on one zero, their energies agreed within 0.13 meV per atom in nine of ten, but about one magnetic run in fifty ended in another state."}, "notes": ["The hull is built from a list of measured and predicted phases of these elements, in the same method. Most of those were relaxed by a learned potential and then loosely by DFT, which in a few left the potential's cell as it was.", "In our tests the cohesive energies of 22 transition metals missed by 0.4 eV per atom on average, and a compound carries its elements' errors in proportion.", "The states at the Fermi level are averaged over about 0.1 eV.", "A label such as Cu1 counts that element's sites, in the structure's order.", "The formation energy is relative to fcc Cu and fcc Al."], "structure": {"cell": {"a": 4.111, "c": 5.055}, "sites": [["Cu", "1a", 0, 0, 0], ["Cu", "1b", 0, 0, 0.5], ["Cu", "2d", "1/3", "2/3", 0.1772], ["Al", "2d", "1/3", "2/3", 0.6827]], "relaxed_in": "r²SCAN", "before_relaxation": {"source": "a calculated one from the Alexandria database", "space_group": "C2/m", "cell": {"a": 8.021, "b": 3.801, "c": 5.204, "beta": 104.74}, "sites": [["Cu", "2a", 0, 0, 0], ["Cu", "2c", 0, 0, 0.5], ["Cu", "4i", 0.3311, 0, 0.1748], ["Al", "4i", 0.3404, 0, 0.6838]]}}, "values": {"formation_energy_eV_per_atom": -0.213, "energy_above_hull_meV_per_atom": 18, "cohesive_energy_eV_per_atom": 4.01, "band_gap_eV": 0.0, "states_at_fermi_level_per_eV_per_atom": 0.23, "unenhanced_sommerfeld_coefficient_mJ_per_K2_per_mol_of_atoms": 0.53, "density_g_per_cm3": 6.92, "volume_Å3_per_atom": 12.33, "magnetic_order": "none", "dimensions_of_bonding": 3, "is_polar": false, "nearest_neighbours_Å": {"Cu–Al": 2.48, "Cu–Cu": 2.53}, "neighbours": {"Cu1": "8 Cu (2 at 2.53 and 6 at 2.54 Å) and 6 Al at 2.86 Å", "Cu2": "8 Cu (2 at 2.53 and 6 at 2.88 Å) and 6 Al at 2.55 Å", "Cu3": "5 Al (3 at 2.48, 1 at 2.50 and 1 at 2.56 Å) and 6 Cu (3 at 2.54 and 3 at 2.88 Å)", "Al": "11 Cu (8 at 2.48 to 2.56 and 3 at 2.86 Å)"}, "shortest_distances_of_other_pairs_Å": {"Al–Al": 3.01}, "lowest_mixture_of_other_formulas": [{"formula": "Cu9Al4", "space_group": "P-43m", "share_of_atoms": 0.867, "formation_energy_eV_per_atom": -0.23, "structure_is_from": "the Materials Project"}, {"formula": "CuAl", "space_group": "C2/m", "share_of_atoms": 0.133, "formation_energy_eV_per_atom": -0.238, "structure_is_from": "the Materials Project"}], "energy_above_that_mixture_meV_per_atom": 18}, "measured": ["Measured on Cu2Al (phase not stated): formation enthalpy -16.5 kcal/mol (298 K).", "Measured on AlCu2 (γ): formation enthalpy -68.9 kJ/mol.", "Measured on AlCu2 (γ): formation enthalpy -68.9 kJ/mol, or -0.238 eV/atom."], "notes_on_the_results": {"notes": ["DFT reaches this structure both by itself and after a learned potential has taken the relaxation's first steps. No distortion of lower symmetry was looked for, except any that an order of spins or orbitals brings, so the crystal may be unstable against one.", "The crystal's relaxation began in space group C2/m with 6 atoms in the primitive cell, and ended within 0.03 Å of the higher symmetry of space group P-3m1.", "Another structure of this formula, one built by analogy with a form of Ag₂Al, in space group Cmcm, lies 10 meV per atom below the crystal. That structure has a formation energy of −0.223 eV per atom and 12.3 Å³ per atom, and is listed with 6 atoms in its primitive cell. On its own mesh of k-points, that structure's gap is zero in r²SCAN.", "No lower state came from starting with parallel spins."]}, "run_times": {"relaxation_and_ground_state": ["The learned potential PET-MAD, first guess at the structure, which DFT may not use (6 atoms): 6 s on 4 vCPUs (AMD EPYC).", "r²SCAN single point, 6 runs (6 atoms): from 9 s (480 k-points, light settings) to 24 s (480 k-points, spin-polarised, light settings) on 4 vCPUs (Intel Xeon), summing to 90 s.", "r²SCAN relaxation, 4 runs (6 atoms): from 9 s (486 k-points, 6 steps) to 21 s (1,152 k-points, 9 steps) on 16 vCPUs, summing to 54 s.", "r²SCAN relaxation, 2 runs (6 atoms, 8 steps): 10 s (200 k-points) and 16 s (240 k-points) on 4 vCPUs (Intel Xeon).", "r²SCAN single point with band energies (6 atoms, 576 k-points, bands at 732 k-points): 10 s on 16 vCPUs (Intel Xeon).", "Together these used 25 vCPU-minutes."]}}